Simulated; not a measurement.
{"formula": "BiMoO4F", "space_group": "P2_1/c", "property": "relaxed structure and formation energy", "method": {"name": "r²SCAN", "program": "dft", "known_error": "On oxides and halides in our tests, it missed measured formation enthalpies by 0.07 eV per atom and volumes by 1% on average. Its competing phases and elements may have used any of our builds. Put on one zero, their energies agreed within 0.13 meV per atom in nine of ten, but about one magnetic run in fifty ended in another state."}, "notes": ["A learned potential took the relaxation's first steps, and DFT finished it. No distortion of lower symmetry was looked for, except any that an order of spins or orbitals brings, so the crystal may be unstable against one.", "The values with spin–orbit coupling rest on a further run, with no atom moved. All the others leave it out. In our tests on four compounds of Pb, formation energies lay 0.12 eV per atom below measured enthalpies on average without the coupling, and 0.03 below with it.", "The hull is built from a list of measured and predicted phases of these elements, in the same method. Most of those were relaxed by a learned potential and then loosely by DFT, which in a few left the potential's cell as it was.", "In our tests the cohesive energies of 22 transition metals missed by 0.4 eV per atom on average, and a compound carries its elements' errors in proportion.", "Without spin–orbit coupling, which lowers free atoms of Tl, Pb, Bi and Po, the cohesive energy is too high.", "A label such as O1 counts that element's sites, in the structure's order.", "Our list of phases has no other structure of this formula, so none was compared.", "With spin–orbit coupling a gap in r²SCAN is usually too narrow, so it needn't be nearer the real one than the gap without."], "values": {"formation_energy_eV_per_atom": -2.051, "energy_above_hull_meV_per_atom": 0, "cohesive_energy_eV_per_atom": 4.93, "band_gap_eV": 3.33, "gap_is_direct": false, "least_direct_gap_eV": 3.47, "density_g_per_cm3": 6.07, "volume_Å3_per_atom": 15.15, "magnetic_order": "none", "formation_energy_with_spin_orbit_eV_per_atom": -1.967, "band_gap_with_spin_orbit_eV": 3.07, "least_direct_gap_with_spin_orbit_eV": 3.19, "dimensions_of_bonding": 3, "is_polar": false, "nearest_neighbours_Å": {"Mo–O": 1.74, "Bi–F": 2.21}, "neighbours": {"Bi": "2 F at 2.21 and 2.43 Å and 6 O at 2.34 to 2.58 Å", "Mo": "4 O at 1.74 to 1.80 Å [MoO₄ tetrahedron]", "O1 and O4": "1 Mo at 1.79 to 1.80 Å and 2 Bi at 2.48 to 2.58 Å", "O2 and O3": "1 Mo at 1.74 to 1.75 Å and 1 Bi at 2.34 to 2.36 Å (Mo–O–Bi 143 to 161°)", "F": "2 Bi at 2.21 and 2.43 Å (112° apart)"}, "shortest_distances_of_other_pairs_Å": {"Bi–Mo": 3.75, "Bi–Bi": 3.84, "Mo–Mo": 3.99}, "lowest_mixture_of_other_formulas": [{"formula": "Bi2Mo3O12", "space_group": "P2_1/c", "share_of_atoms": 0.809, "formation_energy_eV_per_atom": -1.909, "structure_is_from": "the Materials Project"}, {"formula": "BiF3", "space_group": "Pnma", "share_of_atoms": 0.191, "formation_energy_eV_per_atom": -2.612}], "energy_above_that_mixture_meV_per_atom": -8}, "structure": {"cell": {"a": 5.309, "b": 12.656, "c": 6.876, "beta": 113.35}, "sites": [["Bi", "4e", 0.1326, 0.0584, 0.3005], ["Mo", "4e", 0.4283, 0.1441, 0.8711], ["O", "4e", 0.2033, 0.0662, 0.9518], ["O", "4e", 0.2584, 0.6557, 0.4125], ["O", "4e", 0.3016, 0.2282, 0.2918], ["O", "4e", 0.4874, 0.076, 0.6647], ["F", "4e", 0.0696, 0.5976, 0.9823]], "relaxed_in": "r²SCAN", "before_relaxation": {"source": "a guess, made by putting other elements into another crystal's structure, and relaxing or resizing it with learned potentials", "space_group": "P2_1/c", "cell": {"a": 5.338, "b": 12.635, "c": 6.876, "beta": 113.31}, "sites": [["Bi", "4e", 0.1323, 0.0584, 0.3013], ["Mo", "4e", 0.429, 0.1441, 0.8729], ["O", "4e", 0.2049, 0.066, 0.9529], ["O", "4e", 0.2578, 0.6556, 0.4117], ["O", "4e", 0.3008, 0.2279, 0.2943], ["O", "4e", 0.4836, 0.0761, 0.6646], ["F", "4e", 0.0741, 0.5974, 0.9851]]}}, "notes_on_the_results": {"notes": ["Through its 6 O and 2 F, Bi shares edges with 3 Bi, and corners with 6 Mo. Through its 4 O, Mo shares corners with 6 Bi.", "The formation energy is relative to rhombohedral Bi, bcc Mo, O₂ molecules and F₂ molecules.", "The relaxed crystal is itself among the listed phases, one built by analogy with a form of YMoO₄F.", "No moments survive from a start with parallel spins.", "The band gap is indirect, from a point near k = (0.37, 0.04, −0.25) to Γ. The least direct gap lies at Γ. Here k is in the reciprocal axes of the conventional cell.", "Without spin–orbit coupling, a wide gap in r²SCAN of an oxide of Bi is typically within about 10% of the measured edge of absorption."]}, "run_times": {"relaxation_and_ground_state": ["The learned potential PET-MAD, first guess at the structure, which DFT may not use (28 atoms): 11 s on 4 vCPUs (AMD EPYC).", "r²SCAN single point, 2 runs (28 atoms): 12 s (24 k-points, spin-polarised) and 13 s (96 k-points) on 16 vCPUs (AMD EPYC).", "r²SCAN single point (28 atoms, 20 k-points): 16 s on 4 vCPUs (AMD EPYC).", "r²SCAN relaxation (28 atoms, 24 k-points, 5 steps): 13 s on 16 vCPUs (AMD EPYC).", "r²SCAN single point with band energies, 3 runs (28 atoms, 24 k-points): from 9 s (bands at 17 k-points) to 15 s (bands at 77 k-points) on 16 vCPUs (AMD EPYC), summing to 34 s.", "r²SCAN+SOC single point with band energies, 2 runs (28 atoms, 20 k-points): 21 s (with a search for the band edges over many further k-points) and 25 s (bands at 13 k-points) on 16 vCPUs (AMD EPYC).", "Together these used 33 vCPU-minutes."]}}